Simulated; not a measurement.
{"formula": "KCa(CO3)F", "space_group": "P-6m2", "property": "electronic permittivity and Born charges", "method": {"name": "HSE06 perturbation theory, with the ions held, on the structure from r²SCAN", "program": "dft", "known_error": "In our tests of HSE06 on 19 crystals without moments, the electronic permittivity was typically 2% from the measured one, and at worst 35% too low."}, "notes": ["The indices and the reflectance, at normal incidence, hold well below the gap and above the vibrations, and the polarisability is by Clausius and Mossotti's relation. A single permittivity is a mean over directions, and the single index and the reflectance follow from the mean electronic permittivity. The principal indices are listed lowest first, and the birefringence is their spread.", "Tensors have x along a and y in the plane of a and b, and a Born tensor is that of the atom at its site's listed position, with a row for each direction of the field.", "The structure's stability wasn't tested in HSE06.", "The remaining notes are on the crystal's structure and ground state.", "The gap in r²SCAN is typically 20 to 30% too narrow, by our tests."], "structure": {"cell": {"a": 5.079, "c": 4.457}, "sites": [["K", "1a", 0, 0, 0], ["Ca", "1d", "1/3", "2/3", 0.5], ["C", "1f", "2/3", "1/3", 0.5], ["O", "3k", 0.8127, 0.1873, 0.5], ["F", "1c", "1/3", "2/3", 0]], "relaxed_in": "r²SCAN", "starting_structure": "a measured one from the Crystallography Open Database"}, "values": {"electronic_permittivity": 2.27, "refractive_index": 1.51, "principal_refractive_indices": [1.431, 1.542, 1.542], "birefringence": 0.111, "reflectance_below_the_gap": 0.041, "electronic_polarisability_Å3_per_formula_unit": 7.06, "electronic_permittivity_tensor": [[2.38, 0, 0], [0, 2.38, 0], [0, 0, 2.05]], "born_charges_e": [{"site": "K", "mean": 1.21, "tensor": [[1.15, 0, 0], [0, 1.15, 0], [0, 0, 1.32]]}, {"site": "Ca", "mean": 2.36, "tensor": [[2.39, 0, 0], [0, 2.39, 0], [0, 0, 2.28]]}, {"site": "C", "mean": 2.03, "tensor": [[2.93, 0, 0], [0, 2.93, 0], [0, 0, 0.24]]}, {"site": "O", "mean": -1.47, "tensor": [[-2.05, 0.37, 0], [0.37, -1.63, 0], [0, 0, -0.72]]}, {"site": "F", "mean": -1.2, "tensor": [[-0.95, 0, 0], [0, -0.95, 0], [0, 0, -1.68]]}]}, "ground_state": {"method": "r²SCAN", "program": "dft", "energy_above_hull_meV_per_atom": 0, "magnetic_order": "none"}, "run_times": {"this_property": ["HSE06 single point (7 atoms, 36 k-points): 6 s on 16 vCPUs (AMD EPYC).", "HSE06 DFPT permittivity and Born charges with their ground state (7 atoms, 36 k-points, further k-points of its own for the field's response): 20 s on 16 vCPUs (AMD EPYC).", "Together these used 6.9 vCPU-minutes."]}}